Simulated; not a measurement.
{"formula": "InAl7N8", "space_group": "Cm", "property": "point defect", "of": {"defect": "In vacancy"}, "method": {"name": "r²SCAN supercell at one k-point, searched from several starting structures in PBEsol, corrected for its size, and set against HSE06's band edges", "program": "VASP 6.6.1, with our DFT code for the band edges and the permittivity, and pydefect 0.10.1 for the correction", "known_error": "This sort of defect wasn't checked systematically, but donors' levels deeper than 0.1 eV were 0.4 eV from measured ones on average, and anion vacancies' 0.6 eV; formation energies were 0.5 eV off for Schottky and Frenkel pairs, nearly all in halides, and a like calculation of neutral oxygen vacancies was 0.8 eV off."}, "notes": ["Charges from +3 to −3 were calculated, in a supercell of 64 atoms whose images lie 9.8 Å apart. There, at one mean-value k-point, away from Γ, VASP relaxed 47 defect structures with PBEsol, and then, with r²SCAN, the best at each charge that the defect held. A relaxation stops, often at its first step in the second functional, once it is predicted to gain under 4 meV more in the first or 8 meV in the second, and that gain is counted. One that runs out of steps may have up to 50 meV left. The size correction (after Kumagai and Oba) uses a static permittivity of 8.2 to 9.5 by axis.", "At a charge of −1 or above, the vacancy's holes can bond the anions around it in many ways. So further starting structures brought those anions together, or moved one towards the empty site. The most promising new structures, if any, were also relaxed in r²SCAN, and count where it finds them clearly lower. A still lower one isn't ruled out.", "The remaining notes are on the crystal's structure and ground state.", "The gap in r²SCAN is typically 20 to 30% too narrow, by our tests."], "caution": "Some of these results are doubtful; see the notes after them.", "structure": {"cell": {"a": 10.17, "b": 6.314, "c": 7.463, "beta": 132.77}, "sites": [["In", "2a", 0, 0, 0], ["Al", "2a", 0.0872, 0, 0.6678], ["Al", "2a", 0.5007, 0, 0.0077], ["Al", "2a", 0.5767, 0, 0.6676], ["Al", "4b", 0.2497, 0.2528, 0.5039], ["Al", "4b", 0.3372, 0.2498, 0.1753], ["N", "2a", 0.2086, 0, 0.0022], ["N", "2a", 0.277, 0, 0.6696], ["N", "2a", 0.6919, 0, 0.0059], ["N", "2a", 0.7505, 0, 0.6437], ["N", "4b", 0.0273, 0.2674, 0.1858], ["N", "4b", 0.4389, 0.2528, 0.5055]], "relaxed_in": "r²SCAN", "starting_structure": "an ordered model of a disordered alloy, made by putting other elements into a structure from the Materials Project or the Crystallography Open Database and relaxing it with the learned potential PET-OMat"}, "values": {"stable_charges": null, "transition_levels": null, "formation_energy_with_fermi_level_at_valence_band_top_eV": null, "formation_energy_with_fermi_level_in_mid_gap_eV": null}, "ground_state": {"method": "r²SCAN", "program": "our DFT code", "energy_above_hull_meV_per_atom": 46, "magnetic_order": "none"}, "notes_on_the_results": {"notes": ["The band edges are HSE06's, by our DFT code, 4.5 eV apart. Aligned by the mean electrostatic potential, HSE06's valence-band top lies 0.64 eV below r²SCAN's, and its conduction-band bottom 0.08 eV above r²SCAN's, whose gap is 3.81 eV with the supercell's settings. Unless it is said below, a deep level stays put while those edges move, so its depth changes by that edge's shift.", "The defect's levels aren't settled, since at a charge of −1 a run didn't finish or didn't settle.", "The study goes on without counting those runs of the defect, so none of the numbers below is settled. That leaves no calculated state at a charge of −1, though one there may be stable. It may lie far lower, so any formation energy below may be far too high, and any charge beyond those that were calculated is a guess. As the Fermi level rises through the gap, the defect's charge goes from +3 to +1, then 0, then −2, then −3. (+3/+1) lies 0.79 eV above the valence-band top and 3.74 eV below the conduction-band bottom. It takes more than one electron at once (negative U), and there the charge +2 lies 0.79 eV higher. (+1/0) lies 0.91 eV above the valence-band top and 3.62 eV below the conduction-band bottom. (0/−2) isn't settled: at a charge of −1, a state that holds its hole may be missing. The charge of 0 may not be stable at all, since the state at a charge of −1 may lie lower. (−2/−3) lies 3.33 eV above the valence-band top and 1.20 eV below the conduction-band bottom: its hole traps itself on a single N (one with 3 Al neighbours). That comes from the closed shell's own orbital, counted from the band edge, which avoids the self-interaction that spreads such a carrier. This level moves with that edge, so HSE06's shift is no part of its depth. But one of the defect's orbitals is on the border between those that move with their band edge and those that don't, which leaves its level (+3/+1) unsettled.", "At a charge of −3, its 4 nearest N (at first 2.08 to 2.11 Å away) move by under 0.05 Å on average. At a charge of 0, with three unpaired electrons and 82% of the atoms' spin on four N, its 4 nearest N (at first 2.08 to 2.11 Å away) move by under 0.05 Å on average. At a charge of +1, with four unpaired electrons and 77% of the atoms' spin on four N, its 4 nearest N (at first 2.08 to 2.11 Å away) move about 0.05 Å outwards. At a charge of +3, one N atom nearby moves 2.2 Å, into the empty site, and then has 3 N at 1.57 Å. At a charge of −2 the defect has the trapped hole. 70% of its orbital is on one N, with 6% on another N nearby. The first N's 3 bonds to Al, of 1.80 Å, lengthen by 0.07 Å.", "Formation energy, not settled: 5.54 eV with the Fermi level in mid-gap (3.04 eV at the valence-band top and 0.07 eV at the conduction-band bottom), with a chemical potential, counted from the element at 0 K, of 0.00 eV for In, in equilibrium with elemental In and solid InN from the Materials Project. By these energies the crystal can't form from N₂ at 1000 K and 1 bar (−1.03 eV for N), so, of the growths that its competing phases allow, the one that needs the least of that gas is taken, whether or not it is the best. These energies put the crystal 46 meV per atom above its competing phases of other formulas, so it is taken as level with them, which narrows the chemical potentials' range or fixes them.", "At a charge of −2 the defect can capture an electron from the conduction-band bottom, which frees 1.20 eV. Its luminescence isn't settled, since its levels aren't, so these numbers are only for information. The atoms then move, by 1.0 amu^½ Å in mass-weighted distance, and give 0.60 eV to phonons, so the emission peaks at 0.60 eV. Of that relaxation, 0.20 eV is the correction for the cell's size, mostly for the ions' polarisation beyond it. The motion and its forces are only those within the cell. By the forces that set off that motion, the phonons' mean energy is 77 meV, and so the Huang–Rhys factor is 7.8. That makes the band 0.50 eV wide at half its height in the cold, and 0.53 eV at 300 K. The two states' parabolas cross 0.15 eV up, which is the classical barrier to capture without light. Any error in HSE06's gap passes into these energies.", "These further numbers aren't settled. By r²SCAN's own states, at +3, +2, +1, 0, −2 and −3, without the trapped one, (0/−2) lies 2.07 eV below the conduction-band bottom.", "Each charge's spin was chosen at a k-point that splits degenerate levels, and in PBEsol unless another came close there, so a higher one may be the true one. At a charge of +3 it has in effect become N on In's site beside a vacancy of N. No barrier to that change was calculated, so a plain vacancy may persist, with other levels. Only the nearest neighbours are listed, so longer bonds may be left out."]}, "run_times": {"this_property": ["Our DFT code, r²SCAN single point (16 atoms, 63 k-points): 10 s on 4 vCPUs (AMD EPYC).", "Our DFT code, HSE06 single point (16 atoms, 32 k-points): 27 s on 16 vCPUs (AMD EPYC).", "Our DFT code, r²SCAN single point with band energies (16 atoms, 108 k-points, bands at 4 k-points): 10 s on 4 vCPUs (AMD EPYC).", "Our DFT code, r²SCAN DFPT Γ-point phonons, permittivity and Born charges with their ground state (16 atoms, 63 k-points, further k-points of its own for the field's response): 34 s on 16 vCPUs (Intel Xeon).", "pydefect, finite-size charge corrections, 59 runs: 2 to 3 s each on 4 vCPUs, summing to 2.3 min.", "Its runs, timed or not, include those on the perfect crystal, and any on an element, but not those behind its hull of competing phases."]}}